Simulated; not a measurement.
{"formula": "KNa3Au2Sb2", "space_group": "Pm", "property": "Mössbauer parameters", "of": {"nucleus": "197Au"}, "method": {"name": "r²SCAN+rVV10", "program": "dft", "known_error": "Those of linear gold(I) were 11 to 38% too small, and those of square-planar gold(III) up to 1.9 mm/s off, most of all where the measured one is near zero."}, "notes": ["Spin–orbit coupling is left out, which can move the gradients at and beside Au and Sb. In our tests it moved some heavy elements' by next to nothing, and Bi's in Bi₂Se₃ by over half.", "The line was fitted to shifts from −1.47 to +2.45 mm/s, so one outside that range may be further off.", "The remaining notes are on the crystal's structure and ground state.", "Without spin–orbit coupling, a narrow gap in r²SCAN+rVV10 of a compound of Sb, Te, Hg or Tl can be too wide as well as too narrow.", "With spin–orbit coupling a gap in r²SCAN+rVV10 is usually too narrow, so it needn't be nearer the real one than the gap without."], "structure": {"cell": {"a": 5.863, "b": 5.923, "c": 6.429, "beta": 103.01}, "sites": [["K", "1a", 0, 0, 0], ["Na", "1a", 0.3685, 0, 0.6616], ["Na", "1b", 0.071, 0.5, 0.3189], ["Na", "1b", 0.699, 0.5, 0.6452], ["Au", "2c", 0.5422, 0.2531, 0.1614], ["Sb", "1a", 0.8106, 0, 0.4618], ["Sb", "1b", 0.2622, 0.5, 0.8605]], "relaxed_in": "r²SCAN+rVV10", "starting_structure": "a calculated one from the Open Quantum Materials Database"}, "values": {"sites": {"Au": {"isomer_shift_mm_per_s": null, "quadrupole_splitting_mm_per_s": -4.67, "Vzz_1e21_V_per_m2": -42.4, "asymmetry": 0.49, "Vzz_axis": "towards a neighbouring Sb"}}}, "ground_state": {"method": "r²SCAN+rVV10", "program": "dft", "energy_above_hull_meV_per_atom": 18, "magnetic_order": "none"}, "notes_on_the_results": {"notes": ["The parameters are for atoms at rest. Velocities are for the γ ray of 77.3 keV. The splitting has the sign of eQVzz, for the ground level's tabulated quadrupole moment Q of +547 mb (Stone, IAEA, INDC(NDS)-0833, 2021).", "At Au the isomer shift comes out as +2.86 mm/s.", "By Löwdin's projections in the DFT code, Au's d orbitals hold 9.78 electrons, and dxy + dx²−y² − (dxz + dyz)/2 − dz² is +0.13, with z along the axis of Vzz. These counts move charge from anions to cations, so they compare only between sites with like neighbours, and to about 0.03 electron. A positive imbalance makes Vzz more positive, but uneven p orbitals, which aren't counted, often outweigh it.", "The isomer shift is against a source in Pt, from the density at the nucleus by a straight line that is fitted to the measured shifts of 12 sites. It misses those by nearly a fifth of their range, so the shift isn't given as a value."]}, "run_times": {"this_property": ["r²SCAN+rVV10 single point with electric field gradients (8 atoms, 200 k-points): 14 s on 4 vCPUs (Intel Xeon).", "r²SCAN+rVV10 single point (8 atoms, 200 k-points): 64 s on 4 vCPUs (Intel Xeon).", "Together these used 5.2 vCPU-minutes."]}}